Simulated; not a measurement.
{"formula": "C10H16ClN", "space_group": "P2_1", "property": "orbital make-up of the electronic states", "method": {"name": "r²SCAN+rVV10, with Löwdin's projections of the states", "program": "our DFT code", "known_error": "In our tests on 61 crystals, our DFT code and VASP agreed within 0.05 eV on a centre and 1 point on a share nine times in ten, but another choice of orbitals often changes a share by 10 to 60% of itself, and typically moves a centre by 0.1 eV, or by 0.3 for an early metal's d and 0.7 for a metal's p."}, "notes": ["Our DFT code projects the states on free atoms' orbitals, made orthogonal by Löwdin's method, and our own script averages over energy, so counts and shares are approximate.", "A shell's centre is the mean energy of the middle 80% of its filled states, over all its element's atoms, and its marks are the means around their 10% and 90% points. Its count includes its share of the bonds, so a formally empty shell has one too.", "What a shell has below the lowest energy that is counted, as in the 2s bands of N, O and F, is left out, so its count can be short.", "Energies are from the valence-band top, and states are counted down to −12 eV. A shell may have gaps between its marks, so its centre is a mean and needn't be a level. Weight in a distant band can pull a mark far out, and the centre too.", "The shares of the highest filled and the lowest empty state are means over any states that are degenerate with them. Those within 0.3 eV can differ, since a flatter band nearby can outweigh that state.", "The rest of the states lies in shells that aren't named, such as most elements' outer s, or in no orbital, as between the atoms.", "The remaining notes are on the crystal's structure and ground state.", "In a crystal of molecules, the gap in r²SCAN+rVV10 was typically 35 to 45% narrower than by G₀W₀ in our tests."], "structure": {"cell": {"a": 6.986, "b": 7.232, "c": 10.694, "beta": 97.31}, "sites": [["C", "2a", 0.1029, 0, 0.0222], ["C", "2a", 0.1289, 0.9216, 0.253], ["C", "2a", 0.1577, 0.9758, 0.9028], ["C", "2a", 0.1903, 0.8974, 0.1244], ["C", "2a", 0.2494, 0.2524, 0.2924], ["C", "2a", 0.2601, 0.0536, 0.3374], ["C", "2a", 0.3003, 0.8483, 0.8834], ["C", "2a", 0.3098, 0.1487, 0.5675], ["C", "2a", 0.335, 0.7713, 0.1045], ["C", "2a", 0.3895, 0.7464, 0.985], ["H", "2a", -0.0191, 0.9743, 0.2448], ["H", "2a", -0.0102, 0.0979, 0.0362], ["H", "2a", 0.052, 0.0775, 0.4594], ["H", "2a", 0.0861, 0.056, 0.8247], ["H", "2a", 0.1043, 0.3074, 0.2949], ["H", "2a", 0.1315, 0.7873, 0.3008], ["H", "2a", 0.2049, 0.9009, 0.4933], ["H", "2a", 0.2663, 0.1042, 0.657], ["H", "2a", 0.2817, 0.2595, 0.1954], ["H", "2a", 0.2797, 0.2955, 0.5539], ["H", "2a", 0.3386, 0.8246, 0.7896], ["H", "2a", 0.3527, 0.3394, 0.3505], ["H", "2a", 0.4095, 0.0048, 0.347], ["H", "2a", 0.4028, 0.6888, 0.1829], ["H", "2a", 0.4629, 0.1221, 0.5657], ["H", "2a", 0.4996, 0.6454, 0.9711], ["N", "2a", 0.1975, 0.0401, 0.4662], ["Cl", "2a", 0.2355, 0.6414, 0.5579]], "relaxed_in": "r²SCAN+rVV10", "starting_structure": "a measured one from the Crystallography Open Database"}, "values": {"filled_shells": {"C 2p": {"electrons_per_atom": 3.0, "centre_eV": -4.13, "lower_mark_eV": -8.3, "upper_mark_eV": -0.7}, "H 1s": {"electrons_per_atom": 0.7, "centre_eV": -4.93, "lower_mark_eV": -9.5, "upper_mark_eV": -2.4}, "N 2p": {"electrons_per_atom": 3.5, "centre_eV": -6.7, "lower_mark_eV": -9.4, "upper_mark_eV": -2.6}, "Cl 3p": {"electrons_per_atom": 5.7, "centre_eV": -0.61, "lower_mark_eV": -1.5, "upper_mark_eV": -0.4}}, "shares_within_0.3_eV_of_the_valence_band_top_percent": {"C 2p": 85, "Cl 3p": 12, "H 1s": 2, "N 2p": 1, "the rest": 1}, "shares_within_0.3_eV_of_the_conduction_band_bottom_percent": {"C 2p": 88, "H 1s": 2, "the rest": 10}, "shares_of_the_highest_filled_state_percent": {"C 2p": 95, "Cl 3p": 4, "H 1s": 1}, "shares_of_the_lowest_empty_state_percent": {"C 2p": 86, "H 1s": 3, "the rest": 11}}, "ground_state": {"method": "r²SCAN+rVV10", "program": "our DFT code", "energy_above_hull_meV_per_atom": 108, "magnetic_order": "none"}, "run_times": {"this_property": ["Our DFT code, r²SCAN+rVV10 single point with density of states (56 atoms, 48 k-points, 384-point k-mesh for the density of states): 2.0 min on 16 vCPUs (AMD EPYC)."]}}